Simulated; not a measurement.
{"formula": "Bi4Ta2O11", "space_group": "P-1", "property": "point defect", "of": {"defect": "interstitial O"}, "method": {"name": "r²SCAN supercell at one k-point, searched from several starting structures in PBEsol, relaxed in VASP, given its energies by single points in our DFT code, corrected for its size, and set against HSE06's band edges", "program": "VASP 6.6.1 for the supercells' structures, with our DFT code for their energies, our DFT code for the band edges and the permittivity, and pydefect 0.10.1 for the correction", "known_error": "This sort of defect wasn't checked systematically, but donors' levels deeper than 0.1 eV were 0.4 eV from measured ones on average, and anion vacancies' 0.6 eV, and localised holes were up to 0.8 eV too deep; formation energies were 0.5 eV off for Schottky and Frenkel pairs, nearly all in halides, and a like calculation of neutral oxygen vacancies was 0.8 eV off. All those tests but the oxygen vacancies' had VASP's energies for the supercells, and not our DFT code's. The cells weren't relaxed again in our DFT code, which would usually change the energies only slightly. A capture's relaxation and emission peak are more sensitive to that."}, "notes": ["Charges from +2 to −2 were calculated, in a supercell of 68 atoms whose images lie 10.1 Å apart. There, at one mean-value k-point, away from Γ, VASP relaxed 17 defect structures with PBEsol, and then, with r²SCAN, the best at each charge that the defect held. A relaxation stops, often at its first step in the second functional, once it is predicted to gain under 4 meV more in the first or 8 meV in the second, and that gain is counted. One that runs out of steps may have up to 50 meV left. The size correction (after Kumagai and Oba) uses a static permittivity of 33 to 89 by axis.", "Only its likeliest places were calculated, so a lower one may have been missed. Only the nearest neighbours are listed, so longer bonds may be left out. In such a compound of Bi and Ta, HSE06's gap may be too wide as well as too narrow, and the levels' depths err with it. The edges' error also passes into the formation energies of charged states, and of those with a shallow or localised carrier.", "The remaining notes are on the crystal's structure and ground state.", "With spin–orbit coupling a gap in r²SCAN is usually too narrow, so it needn't be nearer the real one than the gap without."], "caution": "Some of these results are doubtful; see the notes after them.", "structure": {"cell": {"a": 6.613, "b": 7.668, "c": 9.942, "alpha": 79.01, "beta": 89.57, "gamma": 89.87}, "sites": [["Bi", "2i", 0.0679, 0.0488, 0.3169], ["Bi", "2i", 0.1096, 0.5459, 0.3317], ["Bi", "2i", 0.2491, 0.8732, 0.023], ["Bi", "2i", 0.2644, 0.3749, 0.0196], ["Ta", "2i", 0.4105, 0.2024, 0.6906], ["Ta", "2i", 0.4155, 0.703, 0.6865], ["O", "2i", 0.0408, 0.0875, 0.1049], ["O", "2i", 0.0947, 0.6131, 0.118], ["O", "2i", 0.1316, 0.2576, 0.651], ["O", "2i", 0.1315, 0.6565, 0.673], ["O", "2i", 0.2832, 0.2691, 0.2623], ["O", "2i", 0.2862, 0.8542, 0.2629], ["O", "2i", 0.3428, 0.9464, 0.713], ["O", "2i", 0.3884, 0.1754, 0.8947], ["O", "2i", 0.4123, 0.6335, 0.9014], ["O", "2i", 0.4821, 0.4537, 0.685], ["O", "2i", 0.4941, 0.7823, 0.4998]], "relaxed_in": "r²SCAN", "starting_structure": "a calculated one from the Materials Project"}, "values": {"host_band_gap_eV": 4.06, "stable_charges": [2, -1, -2], "further_charges_may_be_stable": true, "transition_levels": [{"charges": "+2/-1", "above_valence_band_eV": 0.94, "below_conduction_band_eV": 3.11}, {"charges": "-1/-2", "above_valence_band_eV": 1.05, "below_conduction_band_eV": 3.0, "kind": "hole localised at the defect"}], "formation_energy_with_fermi_level_at_valence_band_top_eV": {"+2": 0.65, "0": 2.77, "-1": 3.48, "-2": 4.53}, "formation_energy_with_fermi_level_in_mid_gap_eV": 0.48, "growth_for_these_energies": {"favours_the_defect": "most", "chemical_potentials_from_elements_at_0_K_eV": {"O": -1.1}, "in_equilibrium_with": ["O₂ gas at 1000 K and 1 bar"]}, "opposite_growth": {"chemical_potentials_from_elements_at_0_K_eV": {"O": -2.19}, "in_equilibrium_with": ["elemental Bi", "solid BiTaO₄ from the Materials Project"], "adds_to_formation_energy_eV": 1.09}, "unpaired_electrons": {"+2": 0, "-1": 1, "-2": 0}, "capture_of_a_carrier": {"charge_before": -1, "captures": "electron", "zero_phonon_line_eV": 3.0, "relaxation_energy_eV": 1.45, "mean_phonon_energy_meV": 51, "huang_rhys_factor": null, "classical_barrier_to_nonradiative_capture_eV": 0.41, "emission_peak_if_radiative_eV": 1.55, "emission_width_at_300_K_eV": 0.74}}, "ground_state": {"method": "r²SCAN", "program": "our DFT code", "energy_above_hull_meV_per_atom": 0, "magnetic_order": "none"}, "notes_on_the_results": {"notes": ["Aligned by the mean electrostatic potential, HSE06's valence-band top lies 0.52 eV below r²SCAN's, and its conduction-band bottom 0.25 eV above r²SCAN's, whose gap is 3.29 eV with the supercell's settings. These values leave out spin–orbit coupling, which narrows the ground state's gap by 0.38 eV. Unless it is said below, a deep level stays put while those edges move, so its depth changes by that edge's shift.", "The formation energies and levels are from single points in our DFT code with r²SCAN, at the same k-point, on the structures that VASP relaxed: the perfect cell's and the defect's at charges of +2, +1, 0, −1 and −2, and also as the trapped hole distorts it. The elements' energies are our DFT code's too, as the chemical potentials are. The structures, the spins, the orbitals that decide which states count and the relaxation that follows a capture are VASP's. So are r²SCAN's own gap and band edges above, and the energy by which the perfect crystal traps a carrier, which therefore compares only roughly with the energies here.", "The level (+2/−1) is where those two charges cross, but the charge +1 may be stable between them, since its electron might trap itself in so polar a crystal, and no distortion that would trap it was calculated. Whatever that state's energy, the charges +2 and 0 cross 1.06 eV above the valence-band top and 3.00 eV below the conduction-band bottom. At the level (−1/−2) the hole is localised on a pair of O that were 2.37 Å apart. Its energy is taken from the orbital that it empties, in the distorted cell with that orbital filled, since r²SCAN would spread it out, and moves with the valence-band top from r²SCAN to HSE06.", "At a charge of −2, it has 1 Ta at 1.99 Å, 1 Bi at 2.37 Å and 1 O at 2.37 Å, and one O atom has moved 1.3 Å away from it. At a charge of +2, it has 1 O at 1.42 Å. At a charge of −1 the defect has the localised hole. It is shared by two O, which close from 2.37 to 2.12 Å and hold 50% and 34% of its orbital.", "From its element at 0 K, whatever else that would form, it costs 1.10 eV less.", "At a charge of −1 the defect can capture an electron from the conduction-band bottom, which frees 3.00 eV. The atoms then move, by 7.0 amu^½ Å in mass-weighted distance, and give 1.45 eV to phonons, so the emission peaks at 1.55 eV. Of that relaxation, 0.29 eV is the correction for the cell's size, mostly for the ions' polarisation beyond it. The motion and its forces are only those within the cell. By the forces that set off that motion, the phonons' mean energy is 51 meV, and so the Huang–Rhys factor is 28. That makes the band 0.64 eV wide at half its height in the cold, and 0.74 eV at 300 K. The two states' parabolas cross 0.41 eV up, which is the classical barrier to capture without light. Any error in HSE06's gap passes into these energies. Stiff modes rule the phonons' mean energy, and far softer ones the atoms' motion, so that Huang–Rhys factor can't be trusted. The electron is taken from its band's edge, though by this method it first traps itself in this crystal, by 0.51 eV, which would lower the zero-phonon line by as much. In our tests in GaN, this method's emission peaks were 0.15 to 0.9 eV too low.", "These further numbers aren't settled. A state at a charge of +1 isn't counted, since this method can't put a further, loosely held hole on the same footing as the trapped first one. If it is counted, then by r²SCAN's own states, at +2, +1, 0, −1 and −2, without the trapped one, (+2/−2) lies 0.97 eV above the valence-band top, and the metastable (+2/+1) lies 1.14 eV above the valence-band top.", "By this method a hole also traps itself in the perfect crystal, by 0.60 eV, so no more than the rest of its depth binds it to the defect.", "O₂ is taken as no richer than at 1000 K and 1 bar, and all else is at 0 K. With the Fermi level less than 1.79 eV below the conduction-band bottom its energy is below zero, so it would form until it had pushed the Fermi level back.", "The remaining notes are on the crystal's structure and ground state.", "The ground state's band edges weren't searched for again with spin–orbit coupling, so its gap with that may be too wide.", "Without spin–orbit coupling, a wide gap in r²SCAN of an oxide of Bi is typically within about 10% of the measured edge of absorption."]}, "run_times": {"this_property": ["Our DFT code, r²SCAN single point (34 atoms, 18 k-points): 9 s on 16 vCPUs (AMD EPYC).", "Our DFT code, r²SCAN single point, 7 runs (1 k-point): from 21 s (69 atoms) to 3.4 min (69 atoms, spin-polarised, charged cell) on 4 vCPUs, summing to 6.7 min.", "Our DFT code, HSE06 single point with band energies (34 atoms, 18 k-points, bands at 2 k-points): 4.4 min on 16 vCPUs (AMD EPYC).", "Our DFT code, r²SCAN single point with band energies (34 atoms, 48 k-points, bands at 4 k-points): 16 s on 16 vCPUs (AMD EPYC).", "Our DFT code, r²SCAN single point with band energies (34 atoms, 48 k-points, bands at 12 k-points): 2.0 min on 4 vCPUs (Intel Xeon).", "Our DFT code, r²SCAN DFPT Γ-point phonons, permittivity and Born charges with their ground state (34 atoms, 18 k-points, further k-points of its own for the field's response): 2.5 min on 16 vCPUs (AMD EPYC).", "pydefect, finite-size charge corrections, 24 runs: 1 to 4 s each on 4 vCPUs (AMD EPYC), summing to 58 s.", "Its runs, timed or not, include those on the perfect crystal, and any on an element, but not those behind its hull of competing phases."]}}